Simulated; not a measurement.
{"property": "how strain changes a hop's barrier", "host": "SiGe ordered as zinc blende", "formula": "SiGe", "defect": "an interstitial P", "symbol": "P_i", "method": "Plane-wave PAW DFT, in a supercell of 256 sites with one k-point away from Γ, Gaussian smearing of 0.01 eV and no symmetry, at 0 K and without vibrations, dispersion or spin–orbit coupling. The starts are the lowest form and the highest saddle of the lowest path for long-range travel that a search with elastic bands had found in r²SCAN, without strain and with an older build. r²SCAN relaxed the atoms to 0.005 eV/Å without strain, and to 0.01 at each strain of the series. The saddle, to twice those forces, came from a minimum-mode search that tested its curvature and order once but not its ends, and was mostly followed by relaxations across that mode and our own Newton steps along it. HSE06 and PBEsol each moved the atoms again, without strain. Each method has its own lattice and elastic constants, and its cutoff's middle is 450 eV in r²SCAN, 390 eV in HSE06 and 390 eV in PBEsol. Each relaxed cell was searched for lower electronic states. A strained one starts from the unstrained structure and magnetic order, so another form may come lower under strain. Dipoles come from the stress less the perfect supercell's, averaged over the defect's own symmetry. Charged formation energies have Kumagai and Oba's correction, with r²SCAN's static permittivity and its slope in the strain. Their dipoles take the band edge's own slope, in place of the program's estimated offset. A barrier is a plain difference of energies.", "known_error": "This kind missed its check against measurements. The main methods missed five measured migration volumes, all small, by 93% of their mean size on average. Only one was in a host with a gap, germanium, where r²SCAN has the right sign but over twice the size. No saddle's anisotropy was checked. A migration volume can depend on the supercell's size, mostly in oxides and Ge. In r²SCAN a larger supercell changed 13 of 77 migration volumes by over 10% and 0.5 Å³, with a median of 19% among those. Ten of them were among the 32 in oxides, and two among the five in Ge.", "definitions": "Strain and stress are positive in tension. The conventional cell's a lies along x and its b in the plane of x and y, and tensors are listed as xx, yy, zz, yz, xz and xy. The elastic dipole is minus the formation energy's slope in the strain, with the atoms' chemical potentials fixed. The relaxation volume is that energy's slope in the pressure, where 1 Å³ is 6.24 meV/GPa. It's the crystal's change of volume at a fixed number of sites. An atom's listed neighbours are only its nearest, and may leave out bonds that are over about a tenth longer. A charged defect's values depend on where its electrons go, and have the Fermi level tied to the valence band's top unless they name the conduction band. Where a strain splits either edge, dipoles and slopes take its mean. The barrier is the saddle's energy over the lowest form's, which needn't lie beside it, and leaves out the defect's formation. The migration dipole is the saddle's less the mean over the lowest form's orientations, and a positive migration volume means that pressure raises the barrier. Under biaxial strain the crystal is a film on the named plane with a free face, and under uniaxial stress a bar along the named direction with free sides, both by linear elasticity. Slopes are for the printed orientation under each equivalent plane or direction. The series takes at each sign the one that lowers the energy most, as if the defect could turn, and does so for the form and the saddle separately, so it gives the easiest copy of this hop, which needn't be enough for long-range travel. The barrier's slopes hold only while a strain splits the lowest form's orientations by less than kT.", "notes": ["Another saddle on the path lay within 0.15 eV of this one, and could become the highest under strain.", "Another form lay within 0.15 eV of the lowest, and could fall below it under strain.", "This charge needn't be the stable one at a given Fermi level.", "At a biaxial strain of -2% in r²SCAN, the lowest form may have changed its form, as an atom moved 0.46 Å and its energy is 55 meV lower than the stresses account for."], "host_crystal": {"space_group": "F-43m", "a_b_c_Å": {"r²SCAN": [5.547, 5.547, 5.547], "HSE06": [5.551, 5.551, 5.551], "PBEsol": [5.54, 5.54, 5.54]}, "volume_per_atom_Å3": {"r²SCAN": 21.33, "HSE06": 21.38, "PBEsol": 21.25}, "bulk_modulus_GPa": {"r²SCAN": 84, "HSE06": 85, "PBEsol": 81}, "elastic_constants_in_r²SCAN_GPa": {"C11": 149, "C12": 52, "C44": 77}, "band_gap_eV": {"r²SCAN": 0.77, "HSE06": 1.1, "PBEsol": 0.46}, "gap_under_pressure_meV_per_GPa": {"r²SCAN": -17.5, "HSE06": -17.6, "PBEsol": -19.4}}, "lowest_form": {"charge": -1, "net_spin_μB": 0, "structure_in_r²SCAN": {"point_group_within_0.04_Å": "1", "in_words": "One P lies between the sites, with 1 Si at 2.15 Å, 1 Ge at 2.26 Å and 1 Si at 2.46 Å. One Ge has 1 P at 2.26 Å and 3 Si at 2.32 to 2.41 Å, and lies 0.80 Å from a site of Ge, which in the perfect crystal has 4 neighbours at a mean 2.40 Å. The host's other largest moves are Si by 0.50 Å.", "nearest_atoms_Å": ["Ge 0.97 -0.58 -0.06", "P -0.97 0.58 0.06", "Si -1.31 1.50 1.98", "Si 1.91 -1.64 1.77", "Si 1.98 1.20 -1.18", "Si -0.95 -1.58 -1.11"]}, "Bader_charges_and_volumes_in_r²SCAN": "P -1.20 e and 23.8 Å³; Ge -0.37 e and 22.3 Å³; the perfect host's Ge -0.35 e and 23.4 Å³; the perfect host's Si +0.35 e and 19.2 Å³", "elastic_dipole_eV": {"r²SCAN": [10.8, 9.1, 10.5, 4.9, -4.3, -6.0], "HSE06": [9.9, 9.6, 10.3, 5.6, -4.6, -6.6], "PBEsol": [9.6, 6.1, 9.0, 3.0, -2.1, -3.9]}, "relaxation_volume_Å3": {"r²SCAN": 19.3, "HSE06": 18.7, "PBEsol": 16.3}, "relaxation_volume_with_the_Fermi_level_at_the_conduction_band_Å3": {"r²SCAN": 22.1, "HSE06": 21.5, "PBEsol": 19.4}}, "saddle": {"charge": -1, "net_spin_μB": 0, "structure_in_r²SCAN": {"point_group_within_0.04_Å": "m", "in_words": "One P lies between the sites, with 1 Si at 2.13 Å and 2 Ge at 2.31 Å. One Si has 1 P at 2.13 Å and 2 Ge at 2.30 to 2.31 Å, and lies 0.94 Å from a site of Si, which in the perfect crystal has 4 neighbours at a mean 2.40 Å. The host's other largest moves are Ge by 0.47 Å, Ge by 0.36 Å and Ge by 0.36 Å.", "nearest_atoms_Å": ["Si 1.01 0.23 0.23", "P -1.01 -0.23 -0.23", "Ge 1.86 -1.29 -1.29", "Ge -1.64 1.77 -1.18", "Ge -1.65 -1.18 1.77", "Ge 1.67 1.79 1.79"]}, "Bader_charges_and_volumes_in_r²SCAN": "P -1.12 e and 23.8 Å³; Si +0.59 e and 19.2 Å³", "elastic_dipole_eV": {"r²SCAN": [22.5, 4.6, 4.6, 2.5, -0.9, -0.9], "HSE06": [21.7, 4.3, 4.3, 2.7, -0.9, -0.9], "PBEsol": [19.1, 3.3, 3.3, 2.4, -0.9, -0.9]}, "relaxation_volume_Å3": {"r²SCAN": 20.0, "HSE06": 19.0, "PBEsol": 17.0}, "relaxation_volume_with_the_Fermi_level_at_the_conduction_band_Å3": {"r²SCAN": 22.8, "HSE06": 21.8, "PBEsol": 20.1}}, "hop": {"largest_moves_between_its_ends": "Si by (0.0, 1.1, -1.1) Å", "barrier_eV": {"r²SCAN": 0.66, "HSE06": 0.7, "PBEsol": 0.58}, "migration_dipole_eV": {"r²SCAN": [12.3, -5.6, -5.6, 2.5, -0.9, -0.9], "HSE06": [11.8, -5.6, -5.6, 2.7, -0.9, -0.9], "PBEsol": [10.9, -4.9, -4.9, 2.4, -0.9, -0.9]}, "migration_volume_Å3": {"r²SCAN": 0.8, "HSE06": 0.3, "PBEsol": 0.7}, "slopes_of_the_barrier": {"meV_per_%_of_biaxial_strain": {"(0 0 1), (0 1 0)": {"r²SCAN": -107, "HSE06": -102, "PBEsol": -97}, "(1 0 0)": {"r²SCAN": 197, "HSE06": 196, "PBEsol": 181}}, "meV_per_%_of_strain_under_uniaxial_stress": {"[1 1 0], [1 0 1]": {"r²SCAN": -42, "HSE06": -39, "PBEsol": -37}, "[1 -1 0], [1 0 -1]": {"r²SCAN": -61, "HSE06": -58, "PBEsol": -56}, "[0 1 1]": {"r²SCAN": 69, "HSE06": 67, "PBEsol": 62}, "[0 1 -1]": {"r²SCAN": 121, "HSE06": 122, "PBEsol": 112}}}, "classical_rates_with_an_assumed_prefactor_of_1e13_per_s": {"at_400_°C": {"log10_of_hops_per_s": {"r²SCAN": 8.1, "HSE06": 7.8, "PBEsol": 8.6}, "factor_at_1_GPa_of_pressure": {"r²SCAN": 0.92, "HSE06": 0.96, "PBEsol": 0.93}, "range_of_the_methods_in_decades": 0.8}, "at_1000_°C": {"log10_of_hops_per_s": {"r²SCAN": 10.4, "HSE06": 10.2, "PBEsol": 10.7}, "factor_at_1_GPa_of_pressure": {"r²SCAN": 0.96, "HSE06": 0.98, "PBEsol": 0.96}, "range_of_the_methods_in_decades": 0.4}}}, "agreement_of_the_methods": "Each of the defect's volumes and slopes has 3 methods. Of the 11 that aren't close to zero, they agree on every sign, and their range is a median 12% of the largest size.", "series_in_r²SCAN": {"hydrostatic_pressure": {"volume_change_%": [-1.5, 0.0, 1.5], "pressure_GPa": [1.31, 0.0, -1.22], "lowest_form": {"mean_distance_from_P_to_its_1_nearest_Si_Å": [2.143, 2.146, 2.15]}, "saddle": {"mean_distance_from_P_to_its_1_nearest_Si_Å": [2.128, 2.131, 2.133]}, "barrier_eV": [0.665, 0.66, 0.653]}, "biaxial_strain_on_(0 0 1)_unless_another_is_named": {"strain_%": [-2.0, -1.0, 0.0, 1.0, 2.0], "stress_GPa": [-3.53, -1.7, 0.0, 1.59, 3.07], "volume_change_per_unit_strain": 1.3, "lowest_form": {"plane": ["(1 0 0)", "(1 0 0)", null, "(0 1 0)", "(0 1 0)"], "mean_distance_from_P_to_its_1_nearest_Si_Å": [2.184, 2.149, 2.146, 2.155, 2.168]}, "saddle": {"plane": ["(1 0 0)", "(1 0 0)", null, "(0 0 1)", "(0 0 1)"], "mean_distance_from_P_to_its_1_nearest_Si_Å": [2.125, 2.128, 2.131, 2.133, 2.135]}, "barrier_eV": [0.432, 0.483, 0.66, 0.574, 0.502]}, "uniaxial_stress_along_[1 1 0]_unless_another_is_named": {"strain_%": [-1.0, 0.0, 1.0], "stress_GPa": [-1.63, 0.0, 1.55], "volume_change_per_unit_strain": 0.63, "lowest_form": {"direction": ["[1 1 0]", null, "[1 -1 0]"], "mean_distance_from_P_to_its_1_nearest_Si_Å": [2.14, 2.146, 2.143]}, "saddle": {"direction": ["[0 1 -1]", null, "[1 -1 0]"], "mean_distance_from_P_to_its_1_nearest_Si_Å": [2.129, 2.131, 2.13]}, "barrier_eV": [0.609, 0.66, 0.654]}}, "run_times": ["r²SCAN relaxation and search for lower states of the perfect supercell, in the DFT code (256 atoms): 131 s on 32 vCPUs (AMD EPYC).", "r²SCAN relaxation and search for lower states, in the DFT code, 2 runs (257 atoms): 191 to 212 s each on 32 vCPUs (AMD EPYC).", "r²SCAN relaxations and searches for lower states under strain of the perfect supercell, in the DFT code, 7 runs (256 atoms): 213 to 484 s each on 32 vCPUs (AMD EPYC).", "r²SCAN relaxations and searches for lower states under strain, in the DFT code (257 atoms): 1,439 s on 32 vCPUs (AMD EPYC).", "r²SCAN saddle search and search for lower states, in the DFT code (257 atoms): 819 s on 32 vCPUs (AMD EPYC).", "r²SCAN saddle searches and searches for lower states under strain, in the DFT code (257 atoms): 2,224 s on 32 vCPUs (AMD EPYC).", "HSE06 relaxation and search for lower states of the perfect supercell, in the DFT code (256 atoms): 55 s on one H200.", "HSE06 relaxation and search for lower states, in the DFT code (257 atoms): 72 s on one H200.", "HSE06 saddle search and search for lower states, in the DFT code (257 atoms): 66 s on one H200.", "PBEsol relaxation and search for lower states of the perfect supercell, in the DFT code (256 atoms): 169 s on 16 vCPUs (AMD EPYC).", "PBEsol relaxation and search for lower states, in the DFT code (257 atoms): 229 s on 16 vCPUs (AMD EPYC).", "PBEsol saddle search and search for lower states, in the DFT code (257 atoms): 186 s on 16 vCPUs (AMD EPYC)."]}